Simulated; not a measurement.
{"formula": "Ca2AsPO7", "space_group": "Cm", "property": "Seebeck coefficient against doping and temperature", "of": {"carriers": "electrons"}, "method": {"name": "Boltzmann equation at a constant relaxation time, on r²SCAN's bands with spin–orbit coupling", "program": "The DFT code and BoltzTraP2 26.3.1", "known_error": "In our only tests with gaps over 1 eV in r²SCAN, on three oxides and TiCoSb, whose gaps reach 2.2 eV, it fell short of all 14 measured coefficients, typically by a third."}, "notes": ["BoltzTraP2 interpolated the bands from 174 k-points that symmetry leaves distinct, and misses further points near the edges by about 1 meV.", "Each mass is that of one parabolic band with as many electrons and the same conductivity or Seebeck coefficient.", "The values without an axis are for grains of all orientations side by side. In so low a symmetry the axes are the conductivity's principal ones, which are found anew at each doping and temperature.", "While one sign of carrier conducts, the coefficient depends on how the relaxation time changes with energy, and not on its length. The second set of values has scattering in proportion to the density of states, which in doped crystals missed measurements by more, nearly always falling short, and sometimes had the wrong sign.", "The highest power factor is sought among the dopings of 10¹⁷ to 10²¹ per cm³ that give the coefficient the carriers' own sign, and leave the Fermi level within 0.5 eV of the gap.", "Doping only moves the Fermi level in the static crystal's bands, which is crude at 10²¹ per cm³. Phonon drag and polarons are left out, and whether the crystal can be so doped or so heated isn't calculated.", "The remaining notes are on the crystal's structure and ground state.", "The gap in r²SCAN is typically 20 to 30% too narrow, by our tests."], "caution": "Some of these results are doubtful; see the notes after them.", "values": {"net_doping_per_cm3": [1e+18, 1e+19, 1e+20, 1e+21], "seebeck_coefficient_microvolt_per_K": {"300 K": [-423, -231, -79, null], "600 K": [-514, -318, -140, -36], "900 K": [-568, -371, -184, -52]}, "seebeck_coefficient_with_scattering_by_density_of_states_microvolt_per_K": {"300 K": [-371, -184, -49, null], "600 K": [-461, -266, -95, 2], "900 K": [-512, -315, -132, 0]}, "seebeck_coefficient_by_axis_microvolt_per_K": {"best conducting": {"300 K": [-423, -231, -80, null], "600 K": [-515, -319, -142, -40], "900 K": [-571, -374, -187, -57]}, "second": {"300 K": [-422, -230, -79, null], "600 K": [-513, -317, -139, -34], "900 K": [-567, -370, -183, -50]}, "third": {"300 K": [-422, -230, -78, null], "600 K": [-512, -316, -138, -31], "900 K": [-565, -368, -181, -45]}}, "conductivity_over_relaxation_time_1e18_per_ohm_m_s": {"300 K": [0.048, 0.47, 4.4, null], "600 K": [0.045, 0.45, 4.3, 29], "900 K": [0.042, 0.42, 4.0, 28]}, "conductivity_over_relaxation_time_by_axis_1e18_per_ohm_m_s": {"best conducting": {"300 K": [0.057, 0.56, 5.3, null], "600 K": [0.054, 0.54, 5.2, 38], "900 K": [0.051, 0.51, 4.9, 36]}, "second": {"300 K": [0.044, 0.44, 4.1, null], "600 K": [0.041, 0.41, 3.9, 26], "900 K": [0.039, 0.39, 3.7, 25]}, "third": {"300 K": [0.042, 0.42, 3.9, null], "600 K": [0.04, 0.4, 3.7, 24], "900 K": [0.037, 0.37, 3.5, 23]}}, "fermi_level_above_the_conduction_band_bottom_eV": {"300 K": [-0.06, 0.0, 0.13, null], "600 K": [-0.18, -0.06, 0.11, 0.49], "900 K": [-0.32, -0.14, 0.07, 0.48]}, "conductivity_mass_in_electron_masses": {"300 K": [0.59, 0.6, 0.63, null], "600 K": [0.62, 0.63, 0.66, 0.96], "900 K": [0.67, 0.67, 0.7, 1.0]}, "seebeck_mass_in_electron_masses": {"300 K": [0.58, 0.58, 0.59, null], "600 K": [0.59, 0.59, 0.6, 0.6], "900 K": [0.59, 0.6, 0.6, 0.58]}, "highest_power_factor_over_relaxation_time_1e10_W_per_m_K2_s": {"300 K": 3.1, "600 K": 8.4, "900 K": 14}, "doping_at_that_power_factor_per_cm3": {"300 K": 4e+19, "600 K": 1e+20, "900 K": 2e+20}, "seebeck_coefficient_at_that_power_factor_microvolt_per_K": {"300 K": -130, "600 K": -140, "900 K": -146}, "gap_of_these_bands_eV": 4.99}, "structure": {"cell": {"a": 6.946, "b": 9.217, "c": 4.781, "beta": 100.84}, "sites": [["Ca", "4b", 0, 0.1928, 0], ["As", "2a", 0.2847, 0, 0.5874], ["P", "2a", 0.7253, 0, 0.4142], ["O", "2a", 0.148, 0, 0.2635], ["O", "2a", 0.5294, 0, 0.5433], ["O", "2a", 0.8857, 0, 0.6808], ["O", "4b", 0.2276, 0.363, 0.2344], ["O", "4b", 0.2668, 0.1523, 0.7683]], "relaxed_in": "r²SCAN", "starting_structure": "a calculated one from the Open Quantum Materials Database"}, "ground_state": {"method": "r²SCAN", "program": "dft", "energy_above_hull_meV_per_atom": 25, "magnetic_order": "none"}, "notes_on_the_results": {"notes": ["The bands have a gap of 4.99 eV, against a gap of 4.99 eV without spin–orbit coupling.", "Within 0.3 eV of their bottom, the conduction bands have minima at Γ (one valley).", "A null Seebeck coefficient at one doping is where the Fermi level would lie over 0.5 eV beyond the gap, which wasn't calculated."]}, "run_times": {"this_property": ["r²SCAN+SOC single point with band energies, 3 runs (11 atoms, 75 k-points): from 14 s (bands at 34 k-points) to 25 s (bands at 91 k-points) on 16 vCPUs (AMD EPYC), summing to 60 s.", "BoltzTraP2, band interpolation and Boltzmann transport (11 atoms, 14 bands, 174 irreducible k-points): 12 s on 4 vCPUs (AMD EPYC).", "BoltzTraP2, band interpolation and search for valleys (11 atoms, 14 bands, 174 irreducible k-points): 5 s on 4 vCPUs (AMD EPYC).", "Together these used 17 vCPU-minutes."]}}